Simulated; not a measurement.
{"material": "amorphous W₇₁Mg₂₉", "nominal_atomic_percent": {"Mg": 29.0, "W": 71.0}, "how_its_cells_were_made": "The learned potential PET-MAD-S 1.6 cooled 6 melts of about 100 atoms (starting temperature 3000 to 3300 K) at 33 to 98 K/ps, with its pressure corrected to DFT's, to 45% of their starting temperature, and then to 300 K in a few ps. VASP, in r²SCAN at one k-point, without spin, then relaxed each glass's atoms and volume at 0 K. So fast a quench leaves more disorder than a real glass has, and the composition may really crystallise or unmix.", "caution": "Some of these results are doubtful; see the notes after them.", "cell": "Number 3 of 6. One cell's values scatter about the glass's.", "atoms_in_the_cell": {"Mg": 29, "W": 71}, "structure": {"method": "A learned potential's quench, relaxed in r²SCAN by VASP.", "cubic_cell_side_angstrom": 12.059, "positions_angstrom": {"Mg": [[11.15, 0.14, 10.08], [0.58, 7.0, 8.93], [6.9, 8.09, 11.07], [9.03, 9.84, 6.04], [10.14, 7.57, 7.38], [9.59, 6.95, 4.69], [6.79, 4.69, 5.75], [4.91, 8.54, 2.76], [0.41, 9.56, 10.72], [11.54, 10.07, 7.94], [9.62, 5.5, 1.86], [7.55, 9.72, 8.36], [4.54, 6.14, 4.4], [5.13, 8.04, 8.81], [7.81, 6.65, 8.52], [2.51, 8.96, 8.6], [6.24, 10.07, 1.01], [4.68, 9.63, 5.68], [6.87, 7.76, 5.96], [3.06, 4.63, 7.01], [2.67, 7.28, 6.54], [4.14, 0.34, 5.56], [8.89, 8.45, 1.25], [11.7, 8.51, 1.18], [7.22, 6.56, 3.25], [5.49, 5.05, 8.05], [9.91, 8.25, 10.16], [8.7, 10.81, 11.02], [8.45, 5.94, 11.42]], "W": [[1.87, 5.34, 4.29], [12.04, 5.95, 6.19], [8.74, 1.61, 9.96], [0.85, 4.45, 10.83], [3.65, 3.12, 4.88], [1.7, 7.23, 11.67], [5.23, 2.12, 7.34], [0.69, 10.37, 3.39], [2.57, 2.46, 0.35], [0.07, 6.89, 3.28], [7.66, 3.35, 0.11], [4.23, 7.77, 11.78], [10.69, 1.99, 5.27], [5.73, 5.29, 10.72], [6.78, 0.33, 8.85], [7.03, 1.45, 2.15], [1.05, 2.8, 3.06], [0.01, 1.97, 0.4], [10.23, 9.72, 3.53], [3.23, 5.09, 12.02], [5.96, 11.53, 3.55], [8.55, 11.31, 2.02], [10.5, 5.39, 9.17], [4.45, 11.33, 8.19], [1.81, 10.75, 6.18], [1.6, 11.93, 11.53], [1.66, 0.36, 1.97], [12.04, 8.54, 5.34], [6.29, 1.98, 4.79], [11.14, 0.52, 2.96], [8.1, 2.35, 6.95], [9.84, 4.52, 6.63], [11.28, 6.22, 11.62], [2.69, 6.86, 2.05], [1.56, 0.87, 4.72], [5.69, 10.55, 10.42], [8.33, 4.1, 9.28], [8.74, 0.34, 4.46], [11.13, 4.57, 4.04], [8.55, 3.4, 4.21], [4.24, 0.04, 0.71], [0.48, 4.82, 1.48], [0.83, 3.34, 5.81], [11.32, 11.19, 0.85], [4.04, 1.58, 2.9], [6.07, 3.89, 2.91], [3.2, 6.07, 9.64], [9.45, 0.24, 7.42], [0.21, 0.89, 7.36], [2.4, 8.55, 4.07], [3.45, 4.25, 2.43], [9.5, 1.12, 0.39], [7.64, 9.57, 3.68], [10.61, 2.65, 8.44], [5.47, 5.9, 1.14], [4.08, 0.96, 10.15], [6.74, 0.67, 11.68], [0.74, 4.06, 8.3], [6.19, 2.78, 9.78], [11.27, 11.32, 5.45], [3.35, 10.11, 10.98], [3.34, 10.94, 3.42], [10.18, 2.83, 2.28], [2.66, 1.76, 7.44], [2.27, 9.63, 1.25], [6.8, 11.77, 6.17], [1.24, 1.96, 9.89], [10.22, 3.73, 11.57], [1.86, 11.54, 8.9], [5.07, 2.9, 0.33], [3.53, 3.48, 9.7]]}}, "density": {"method": "The volume that VASP's r²SCAN gave after the learned potential's quench.", "known_error": "Against 31 measured amorphous metals it was 3% high on average, and its root-mean-square error in a change was 9%.", "g_per_cm3": 13.0}, "resistivity": {"method": "Calculated by the Kubo–Greenwood formula, in r²SCAN without spin, by our plane-wave PAW DFT code, at 500 eV on a shifted 3×3×3 mesh. The formula's delta function is broadened to a half-width of 0.1 eV at 1/e of its height. The conductivity is averaged over the axes. The structure is VASP's relaxed one, with no thermal motion, so the temperature enters only by the Fermi function. Spin–orbit coupling, localisation beyond the cell, and a real sample's impurities, voids and surfaces are left out.", "known_error": "It narrowly missed our bar on 93 measured amorphous metals with under 40% of Mn, Fe and Co. It was about 10% low on average, and the root-mean-square error of the logarithm was 26% (32% among films), against 53% for one constant. By a split made afterwards, the 71 that are based on transition metals give 21% against 28%, with 83% of clearly different pairs in the right order, where our bar is 85%. All ten that measure over 300 µΩ cm came out at 0.4 to 0.7 of that. Only one of the 93 held nitrogen, and none was a boride or phosphide of an early transition metal.", "cautions": ["Some of these results are doubtful; see the notes after them."], "at_300_k_microohm_cm": 152.0, "at_other_broadenings_microohm_cm": {"0.05 eV": 154.0, "0.2 eV": 155.0, "0.4 eV": 153.0}, "notes_on_the_results": {"cautions": ["In this cell, Bragg reflections are stronger than in most of our glasses, and such partial order can lower the resistivity.", "Among the checked alloys that were calculated at 100 to 200 µΩ cm, one constant did as well as this method (22%), so a small difference from another such alloy may not be real."]}}, "density_of_states": {"method": "Our sums over the same levels, in r²SCAN without spin, by our plane-wave PAW DFT code, each broadened by exp(−x²/s²) with s = 0.15 eV, and counting both spins.", "known_error": "It wasn't checked against measurements. A measured Sommerfeld coefficient is larger than the bare one, by the electrons' coupling to vibrations and spins.", "at_the_fermi_level_per_ev_and_atom": 0.61}, "notes_on_the_results": {"caution": ["Some or all of this alloy's cells have partly unmixed, into domains about as wide as a cell. So the values can depend on the cell's size, and needn't be a uniform glass's."]}, "run_times": ["r²SCAN ground state and Kubo–Greenwood sums in our DFT code (100 atoms): 271 s on 16 vCPUs (AMD EPYC)."]}